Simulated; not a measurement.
{"fragment": "Al(CH3CH(CH2)CH3)3", "formula": "AlC12H27", "covered_by": "chd*, 2 in the cell, or 1.2 a nm²", "abbreviations": {"CH3CH(CH2)CH3": "isobutyl, C4H9", "chd": "1,3-cyclohexadiene, C6H8"}, "face": "RuAl(100)", "about": "Part of a network of reactions for the thermal atomic layer deposition of RuAl on itself. The slab was cut from the crystal at rev-vdW-DF2's lattice (a = 2.993 Å), and is 8.8 Å thick, with its lowest 57% of atoms held and Al outermost. In rev-vdW-DF2 it had the lowest surface energy of 8 endings of 5 low-index faces that aren't polar, each in its smallest cell, at chemical potentials midway between those of the film's equilibria with its two neighbouring solids. In rev-vdW-DF2's tests of this slab with Cl, CO and an adatom, a finer k-mesh than the energies' moved an energy of adsorption by up to 0.02 eV (0.9%), a wider cell (where the site was the same) by 0.02 eV (0.9%), and more held layers by 0.02 eV (1.2%), where the percentages are of those energies' mean size.", "method": "Plane-wave PAW DFT in our DFT code. rev-vdW-DF2 made the structures and vibrations, from starts that learned potentials proposed, and r²SCAN+rVV10, optB88-vdW and RPBE are single points on those structures. optB88-vdW is close kin to rev-vdW-DF2, so their agreement shows little. RPBE has no dispersion, so it binds large fragments too weakly, to the slab and to each other. A star marks what is adsorbed. Energies are electronic, with no zero-point energy unless they say so. PET-MAD ran with D3 dispersion. The slab is Al72Ru54, with its lowest 72 atoms held, in a cell of 1.61 nm² by 30 Å, with a dipole correction. Its k-mesh is 2×2 shifted for structures and 3×3 for energies, which are extrapolated from a Gaussian smearing of 0.2 eV. Each energy had a search for lower electronic states. rev-vdW-DF2's also tested for a magnet, and the other methods have spin only where it found one. In a bond or a structure the slab's atoms are marked (s) and the layer's (l), and z is from the slab's highest atom under the layer alone. Atoms count as bonded within 1.22 times the sum of their covalent radii plus 0.1 Å, and hollows of different stacking aren't told apart. Wavenumbers are with the slab held still, so by the reduced mass the stretch of a bond to one of its atoms is too low, by up to about half where that atom is much the lighter. The layer is held still too, so the stretch of a heavy atom's bond to one of its light atoms can be several times too low. The layer's copies are spectators, and whatever the equation names is added to them. Every structure has that same count, which stay whole on the slab but are arranged anew, and its energy is taken against the layer alone, as its own search arranged it, which needn't be the lowest way. What is added can squeeze the spectators into the rest of a small cell, which can cost more than on a wide face at this coverage. Only a metal atom that is added, bare or in a complex, may bond to spectators, and not if one of its ligands is their like. Any other bond to one counts as another species, and so as another step. Whether such a layer would form, or last at a process's temperature, isn't tested here.", "the_layer_alone_in_rev-vdW-DF2": {"copies_by_their_bonds": {"C to 1 Al (×3)": 2}}, "known_errors": ["Against 9 binding energies of H, O and small molecules on Ru, Rh and Ir, derived from measurements, the mean absolute error was 0.33 eV (29% of the mean size) in rev-vdW-DF2, 0.49 (43%) in r²SCAN+rVV10, 0.33 (29%) in optB88-vdW and 0.29 (25%) in RPBE. In rev-vdW-DF2, all of them were too strong. RPBE's error is mostly that of NH₃ and two alkanes, which it binds too weakly or not at all. In rev-vdW-DF2, 7 differences between them of over 0.2 eV (0.61 on average) were 25% off, and 100% had the right sign. So rev-vdW-DF2 missed our pass mark (0.2 eV and 25%, with differences under 50% off and 85% right in sign). Trends between faces are barely tested. No measured case had a halogen, a precursor or a large ligand, or was on Mo or a compound.", "In all 26 whole reactions that were checked against tabulated enthalpies (of metal halides, carbonyls and RuO₄), all four methods put the way from the gaseous precursor to the film too far uphill, by a mean 1.6 to 1.9 eV a molecule (47% to 57% of the mean size). Their spread doesn't show this error, and how it's shared among the steps is unknown.", "That check is of clean faces. Among spectators only two values were checked, water's binding among O on Ru and CO's barrier to burning among O on Rh (with 0.44 of a layer, against the measured 0.5), and the mean absolute error was 0.18 eV (20% of the mean size) in rev-vdW-DF2, 0.33 (37%) in r²SCAN+rVV10, 0.18 (21%) in optB88-vdW and 0.27 (30%) in RPBE. These are too few for a pass.", "A lower arrangement may exist. A fragment that is no step's reactant has seldom had such a start.", "Of 161 random states and tops on covered faces, a search twice as long from another seed found one lower by over 0.1 eV for 29 (18%), by 1.12 eV at most, and only a higher one for 25. It found one for 1 of the 2 that had none.", "In 14 random cases with no spin in the narrower cells, VASP's r²SCAN+rVV10 gave the saddles' heights over their two ends within 0.008 eV of this program's on average (1.0% of their mean size), and 0.04 eV at worst."], "search": "The learned potential PET-MAD relaxed 56 starts, and then 32 changes to the lowest. The starts brought the free molecule down onto the layer or into a hole in it, or took its poses from the clean face, so a lower form may lie behind a barrier. One more had DFT's state on the clean face, held while the spectators settled. Another learned potential relaxed the lowest again. DFT relaxed 6 of the proposed structures.", "reaction": "Al(CH3CH(CH2)CH3)3(g) → Al(CH3CH(CH2)CH3)3*", "its_energy_eV": {"covered": {"rev-vdW-DF2": -1.05, "r²SCAN+rVV10": -1.07, "optB88-vdW": -1.33, "RPBE": 0.62, "range": "1.95 eV, 192% of their mean size (0.28 eV without RPBE)", "signs": "differ, but only by RPBE's"}, "clean": {"rev-vdW-DF2": -1.69, "r²SCAN+rVV10": -1.83, "optB88-vdW": -1.78, "RPBE": 0.21}}, "rise_from_the_clean_face_eV": {"rev-vdW-DF2": 0.64, "r²SCAN+rVV10": 0.76, "optB88-vdW": 0.45, "RPBE": 0.41, "range": "0.35 eV, 62% of their mean size (0.31 eV without RPBE)", "signs": "agree"}, "in_rev-vdW-DF2": {"bonded": "no bond to the slab", "bonded_on_the_clean_face": "Al to 4 Al and 1 Ru; C to 1 Al (×2); H to 1 Al", "bonds_to_the_slab_Å": "none, and the nearest contact is 2.47 Å", "own_bonds_Å": {"Al1–C2": 1.99, "C2–C5": 1.54, "C5–C7": 1.53, "C5–C11": 1.53, "Al1–C15": 2.0, "C15–C18": 1.53, "C18–C20": 1.53, "C18–C24": 1.53, "Al1–C28": 1.98, "C28–C31": 1.54, "C31–C33": 1.53, "C31–C37": 1.53}, "bader_charge_e": -0.14, "bader_charges_e": {"Al1": 2.21, "C2": -0.68, "C5": 0.08, "C7": 0.01, "C11": 0.01, "C15": -0.69, "C18": 0.08, "C20": 0.02, "C24": 0.02, "C28": -0.68, "C31": 0.09, "C33": 0.02, "C37": 0.02}, "work_function_eV": {"the_layer_alone": 3.52, "with_it": 3.27}, "wavenumbers_cm-1": "32 37 44 48 52 59 63 66 68 73 86 92 105 108 124 173 180 224 240 247 251 259 274 275 317 346 357 365 367 381 403 448 490 526 581 618 658 670 703 786 788 791 889 891 899 924 937 939 941 943 952 964 979 993 1002 1007 1040 1135 1141 1154 1157 1162 1165 1173 1182 1186 1272 1280 1293 1294 1295 1319 1339 1343 1352 1359 1360 1369 1382 1384 1395 1421 1424 1429 1430 1435 1439 1440 1442 1447 1450 1452 1456 2701 2801 2806 2850 2870 2876 2887 2893 2908 2910 2910 2913 2924 2928 2943 2956 2968 2973 2973 2977 2985 2986 2987 2990 2997 2999 3000", "to_the_nearest_spectators_Å": ["H13–H(l) 2.34", "Al1–H(l) 2.99"], "structure_Å": "Al1 0.00 0.00 4.18; C2 -1.75 0.78 3.64; H3 -2.13 1.38 4.49; H4 -1.67 1.49 2.79; C5 -2.79 -0.31 3.30; H6 -2.54 -0.71 2.29; C7 -2.71 -1.49 4.28; H8 -1.72 -1.98 4.26; H9 -2.91 -1.15 5.31; H10 -3.45 -2.28 4.03; C11 -4.21 0.25 3.25; H12 -4.51 0.64 4.24; H13 -4.28 1.08 2.53; H14 -4.95 -0.52 2.95; C15 0.91 -1.05 2.75; H16 1.42 -0.27 2.13; H17 0.06 -1.43 2.13; C18 1.89 -2.20 3.03; H19 2.20 -2.63 2.04; C20 3.16 -1.73 3.73; H21 2.94 -1.31 4.72; H22 3.86 -2.57 3.87; H23 3.68 -0.96 3.14; C24 1.20 -3.34 3.78; H25 1.87 -4.20 3.91; H26 0.88 -3.01 4.79; H27 0.30 -3.69 3.25; C28 0.59 0.19 6.06; H29 -0.33 0.08 6.65; H30 1.25 -0.65 6.36; C31 1.27 1.53 6.45; H32 1.35 1.56 7.55; C33 0.43 2.73 6.02; H34 0.37 2.80 4.92; H35 0.87 3.68 6.38; H36 -0.60 2.67 6.40; C37 2.68 1.63 5.88; H38 3.31 0.79 6.21; H39 2.66 1.61 4.77; H40 3.17 2.57 6.18; H(l) -3.39 3.25 2.58; H(l) 0.82 2.16 2.28"}, "notes": ["Al(CH3CH(CH2)CH3)3* is bound differently on the clean face (Al to 4 Al and 1 Ru; C to 1 Al (×2); H to 1 Al), so the two faces' values are of unlike states."], "run_times": ["a search for a fragment's layers with the learned potential PET-MAD (252 atoms): 9,763 s on 16 vCPUs (AMD EPYC).", "anneals by molecular dynamics, and relaxations with a learned potential, and not DFT (154 atoms): 64 s on one shared H100.", "relaxations with a learned potential, and not DFT, 2 runs (154 to 194 atoms): 2 to 7 s each on one shared H100.", "rev-vdW-DF2 relaxation of a slab in our DFT code, 10 runs (154 to 194 atoms): 244 to 737 s each on 16 vCPUs (AMD EPYC, Intel Xeon).", "rev-vdW-DF2 single point on a slab in our DFT code, with a search for lower electronic states, 4 runs (154 to 194 atoms): 85 to 486 s each on 16 vCPUs (AMD EPYC, Intel Xeon).", "a search for a fragment's poses with the learned potential PET-MAD (166 atoms): 1,411 s on 16 vCPUs (AMD EPYC).", "a search for a fragment's poses among spectators with the learned potential PET-MAD (194 atoms): 1,019 s on 16 vCPUs (AMD EPYC).", "a search for spectators' places around a held fragment with the learned potential PET-MAD (194 atoms): 216 s on 16 vCPUs (Intel Xeon).", "r²SCAN+rVV10 single point on a slab in our DFT code, with a search for lower electronic states, 2 runs (154 to 194 atoms): 426 to 427 s each on 16 vCPUs (Intel Xeon).", "optB88-vdW single point on a slab in our DFT code, with a search for lower electronic states, 2 runs (154 to 194 atoms): 326 to 399 s each on 16 vCPUs (Intel Xeon).", "RPBE single point on a slab in our DFT code, with a search for lower electronic states, 2 runs (154 to 194 atoms): 87 to 213 s each on 16 vCPUs (AMD EPYC, Intel Xeon).", "rev-vdW-DF2 force constants of an adsorbate by finite differences in our DFT code, 7 runs (194 atoms): 952 to 2,777 s each on 16 vCPUs (AMD EPYC, Intel Xeon)."]}